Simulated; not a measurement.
{"formula": "ZrAuZn", "space_group": "P6_3/mmc", "property": "Bader charges", "method": {"name": "r²SCAN, with Bader's analysis of the density", "program": "our DFT code", "known_error": "In our tests on over 100 crystals, our DFT code's and VASP's mean charges of an element differed by 0.01 e in the median, and by about 0.3 e at most, in perchlorates, where our DFT code's match a calculation with all the electrons."}, "notes": ["A Bader charge is not an oxidation state: in a salt it's usually smaller, and in an alloy it also counts how the atoms share the space.", "Our own script averages the atoms' charges, and gives any maximum of the density on a bond between two like atoms of a non-metal or metalloid to those atoms.", "Electrons between the atoms, as in an electride, count as an atom's unless the density has a maximum there.", "The values leave out spin–orbit coupling."], "values": {"mean_charges_e": {"Zr": 1.4, "Au": -1.41, "Zn": 0.01}, "mean_basin_volumes_Å3": {"Zr": 14.7, "Au": 23.8, "Zn": 14.1}}, "structure": {"cell": {"a": 4.566, "c": 5.822}, "sites": [["Zr", "2a", 0, 0, 0], ["Au", "2c", "1/3", "2/3", 0.25], ["Zn", "2d", "1/3", "2/3", 0.75]], "relaxed_in": "r²SCAN", "starting_structure": "a calculated one from the Alexandria database"}, "ground_state": {"method": "r²SCAN", "program": "our DFT code", "energy_above_hull_meV_per_atom": 0, "magnetic_order": "none"}, "run_times": {"this_property": ["Our DFT code, r²SCAN single point with Bader charges (6 atoms, 1,089 k-points): 13 s on 4 vCPUs (AMD EPYC)."]}}